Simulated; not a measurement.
{"fragment": "AlI2", "formula": "AlI2", "covered_by": "O*, 22 in the cell, or 20.5 a nm²", "face": "RuAl(100)", "about": "Part of a network of reactions for the thermal atomic layer deposition of RuAl on itself. The slab was cut from the crystal at rev-vdW-DF2's lattice (a = 2.993 Å), and is 8.8 Å thick, with its lowest 57% of atoms held and Al outermost. In rev-vdW-DF2 it had the lowest surface energy of 8 endings of 5 low-index faces that aren't polar, each in its smallest cell, at chemical potentials midway between those of the film's equilibria with its two neighbouring solids. In rev-vdW-DF2's tests of this slab with Cl, CO and an adatom, a finer k-mesh than the energies' moved an energy of adsorption by up to 0.02 eV (0.9%), a wider cell (where the site was the same) by 0.02 eV (0.9%), and more held layers by 0.02 eV (1.2%), where the percentages are of those energies' mean size.", "method": "Plane-wave PAW DFT in our DFT code. rev-vdW-DF2 made the structures and vibrations, from starts that learned potentials proposed, and r²SCAN+rVV10, optB88-vdW and RPBE are single points on those structures. optB88-vdW is close kin to rev-vdW-DF2, so their agreement shows little. RPBE has no dispersion, so it binds large fragments too weakly, to the slab and to each other. A star marks what is adsorbed. Energies are electronic, with no zero-point energy unless they say so. PET-MAD ran with D3 dispersion. The slab is Al48Ru36, with its lowest 48 atoms held, in a cell of 1.07 nm² by 27.5 Å, with a dipole correction. Its k-mesh is 2×2 shifted for structures and 3×3 for energies, which are extrapolated from a Gaussian smearing of 0.2 eV. Each energy had a search for lower electronic states. rev-vdW-DF2's also tested for a magnet, and the other methods have spin only where it found one. In a bond or a structure the slab's atoms are marked (s) and the layer's (l), and z is from the slab's highest atom under the layer alone. Atoms count as bonded within 1.22 times the sum of their covalent radii plus 0.1 Å, and hollows of different stacking aren't told apart. Wavenumbers are with the slab held still, so by the reduced mass the stretch of a bond to one of its atoms is too low, by up to about half where that atom is much the lighter. The layer is held still too, so the stretch of a heavy atom's bond to one of its light atoms can be several times too low. The layer's copies are spectators, and whatever the equation names is added to them. Every structure has that same count, which stay whole on the slab but are arranged anew, and its energy is taken against the layer alone, as its own search arranged it, which needn't be the lowest way. What is added can squeeze the spectators into the rest of a small cell, which can cost more than on a wide face at this coverage. Only a metal atom that is added, bare or in a complex, may bond to spectators, and not if one of its ligands is their like. Any other bond to one counts as another species, and so as another step. Whether such a layer would form, or last at a process's temperature, isn't tested here.", "the_layer_alone_in_rev-vdW-DF2": {"copies_by_their_bonds": {"O to 2 Al and 2 Ru": 10, "O to 2 Al": 8, "O to 3 Al": 3, "O to 3 Al and 1 Ru": 1}, "copies_under_a_slab_atom": 10, "it_rebuilds_the_face": "It moves atoms of the slab by up to about 1.5 Å."}, "known_errors": ["Against 9 binding energies of H, O and small molecules on Ru, Rh and Ir, derived from measurements, the mean absolute error was 0.33 eV (29% of the mean size) in rev-vdW-DF2, 0.49 (43%) in r²SCAN+rVV10, 0.33 (29%) in optB88-vdW and 0.29 (25%) in RPBE. In rev-vdW-DF2, all of them were too strong. RPBE's error is mostly that of NH₃ and two alkanes, which it binds too weakly or not at all. In rev-vdW-DF2, 7 differences between them of over 0.2 eV (0.61 on average) were 25% off, and 100% had the right sign. So rev-vdW-DF2 missed our pass mark (0.2 eV and 25%, with differences under 50% off and 85% right in sign). Trends between faces are barely tested. No measured case had a halogen, a precursor or a large ligand, or was on Mo or a compound.", "In all 26 whole reactions that were checked against tabulated enthalpies (of metal halides, carbonyls and RuO₄), all four methods put the way from the gaseous precursor to the film too far uphill, by a mean 1.6 to 1.9 eV a molecule (47% to 57% of the mean size). Their spread doesn't show this error, and how it's shared among the steps is unknown.", "That check is of clean faces. Among spectators only two values were checked, water's binding among O on Ru and CO's barrier to burning among O on Rh (with 0.44 of a layer, against the measured 0.5), and the mean absolute error was 0.18 eV (20% of the mean size) in rev-vdW-DF2, 0.33 (37%) in r²SCAN+rVV10, 0.18 (21%) in optB88-vdW and 0.27 (30%) in RPBE. These are too few for a pass.", "A lower arrangement may exist. A fragment that is no step's reactant has seldom had such a start.", "Of 161 random states and tops on covered faces, a search twice as long from another seed found one lower by over 0.1 eV for 29 (18%), by 1.12 eV at most, and only a higher one for 25. It found one for 1 of the 2 that had none.", "In 14 random cases with no spin in the narrower cells, VASP's r²SCAN+rVV10 gave the saddles' heights over their two ends within 0.008 eV of this program's on average (1.0% of their mean size), and 0.04 eV at worst."], "search": "The learned potential PET-MAD relaxed 56 starts, and then 32 changes to the lowest. Some were set aside, as two spectators came within bonding distance (27 starts); one of the slab's atoms left its site (13 starts); it broke up (1 start). Another learned potential relaxed the lowest again. DFT relaxed 2 of the proposed structures.", "reaction": "Al(solid) + 2 HI(g) → AlI2* + H2(g)", "its_energy_eV": {"covered": {"r²SCAN+rVV10": -6.54, "optB88-vdW": -6.17, "RPBE": -4.5, "signs": "agree"}, "clean": {"rev-vdW-DF2": -3.31, "r²SCAN+rVV10": -3.15, "optB88-vdW": -3.55, "RPBE": -2.59}}, "rise_from_the_clean_face_eV": {"r²SCAN+rVV10": -3.39, "optB88-vdW": -2.62, "RPBE": -1.91, "signs": "agree"}, "in_rev-vdW-DF2": {"bonded": "Al to 2 Al; I to 1 Al; Al to a spectator's O (×3)", "bonded_on_the_clean_face": "Al to 1 Al; I to 1 Al (×2)", "bonds_to_the_slab_Å": {"Al1–Al(s)": [2.64, 3.08], "I2–Al(s)": [2.57]}, "own_bonds_Å": {"Al1–I2": 2.85, "Al1–I3": 2.48}, "bader_charge_e": 1.07, "bader_charges_e": {"Al1": 2.38, "I2": -0.64, "I3": -0.67}, "work_function_eV": {"the_layer_alone": 6.61, "with_it": 6.66}, "to_the_nearest_spectators_Å": ["Al1–O(l) 1.85", "Al1–O(l) 1.91", "Al1–O(l) 1.92"], "structure_Å": "Al1 0.00 0.00 1.32; I2 0.32 -2.73 2.06; I3 0.22 0.86 3.63; Al(s) -1.07 0.49 -1.05; Al(s) 1.22 -1.11 -1.28; Al(s) -0.50 -4.01 -0.02; O(l) -0.34 1.51 0.30; O(l) -1.47 -0.68 0.31; O(l) 1.59 -0.24 0.27"}, "notes_on_the_results": {"doubts": ["AlI2*, with the layer, moves an atom of the slab by about 1.44 Å, so it doesn't simply lie on the face as that was cut."]}, "run_times": ["a search for a fragment's layers with the learned potential PET-MAD (109 atoms): 3,048 s on 16 vCPUs (AMD EPYC).", "anneals by molecular dynamics, and relaxations with a learned potential, and not DFT (106 atoms): 99 s on one shared H100.", "relaxations with a learned potential, and not DFT, 2 runs (106 to 109 atoms): 1 to 2 s each on one shared H100.", "rev-vdW-DF2 relaxation of a slab in our DFT code, 7 runs (106 to 109 atoms): 50 to 253 s each on 16 vCPUs (AMD EPYC, Intel Xeon).", "rev-vdW-DF2 single point on a slab in our DFT code, with a search for lower electronic states, 6 runs (106 to 109 atoms): 45 to 927 s each on 16 vCPUs (AMD EPYC, Intel Xeon).", "a search for a fragment's poses with the learned potential PET-MAD (87 atoms): 291 s on 16 vCPUs (AMD EPYC).", "a search for a fragment's poses among spectators with the learned potential PET-MAD (109 atoms): 576 s on 16 vCPUs (AMD EPYC).", "r²SCAN+rVV10 single point on a slab in our DFT code, with a search for lower electronic states, 3 runs (106 to 109 atoms): 168 to 379 s each on 16 vCPUs (AMD EPYC, Intel Xeon).", "optB88-vdW single point on a slab in our DFT code, with a search for lower electronic states, 3 runs (106 to 109 atoms): 50 to 151 s each on 16 vCPUs (AMD EPYC, Intel Xeon).", "RPBE single point on a slab in our DFT code, with a search for lower electronic states, 3 runs (106 to 109 atoms): 37 to 82 s each on 16 vCPUs (AMD EPYC, Intel Xeon).", "rev-vdW-DF2 force constants of an adsorbate by finite differences in our DFT code (109 atoms): 874 s on 16 vCPUs (Intel Xeon)."]}